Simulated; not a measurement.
{"formula": "Rb2Zr(AsO4)2", "space_group": "P-3", "property": "orbital make-up of the electronic states", "method": {"name": "r²SCAN, with Löwdin's projections of the states", "program": "our DFT code", "known_error": "In our tests on 61 crystals, our DFT code and VASP agreed within 0.05 eV on a centre and 1 point on a share nine times in ten, but another choice of orbitals often changes a share by 10 to 60% of itself, and typically moves a centre by 0.1 eV, or by 0.3 for an early metal's d and 0.7 for a metal's p."}, "notes": ["Our DFT code projects the states on free atoms' orbitals, made orthogonal by Löwdin's method, and our own script averages over energy, so counts and shares are approximate.", "A shell's centre is the mean energy of the middle 80% of its filled states, over all its element's atoms, and its marks are the means around their 10% and 90% points. Its count includes its share of the bonds, so a formally empty shell has one too.", "What a shell has below the lowest energy that is counted, as in the 2s bands of N, O and F, is left out, so its count can be short.", "Energies are from the valence-band top, and states are counted down to −12 eV, or −17 for Rb 4p and As 4s. A shell may have gaps between its marks, so its centre is a mean and needn't be a level. Weight in a distant band can pull a mark far out, and the centre too.", "The shares of the highest filled and the lowest empty state are means over any states that are degenerate with them. Those within 0.3 eV can differ, since a flatter band nearby can outweigh that state.", "The rest of the states lies in shells that aren't named, such as most elements' outer s, or in no orbital, as between the atoms. At the lowest empty state it is so large that the named shells are a poor description. Most metals' empty p shells aren't projected on, so their neighbours' counts and shares take in part of that weight.", "These states are calculated without spin–orbit coupling, which would split Rb 4p.", "The remaining notes are on the crystal's structure and ground state.", "The gap in r²SCAN is typically 20 to 30% too narrow, by our tests."], "values": {"filled_shells": {"Rb 4p": {"electrons_per_atom": 6.0, "centre_eV": -8.37, "lower_mark_eV": -8.5, "upper_mark_eV": -8.1}, "Zr 4d": {"electrons_per_atom": 1.7, "centre_eV": -3.09, "lower_mark_eV": -6.4, "upper_mark_eV": -1.1}, "As 4s": {"electrons_per_atom": 0.5, "centre_eV": -7.74, "lower_mark_eV": -8.4, "upper_mark_eV": -7.0}, "As 4p": {"electrons_per_atom": 1.2, "centre_eV": -4.12, "lower_mark_eV": -5.2, "upper_mark_eV": -2.2}, "O 2p": {"electrons_per_atom": 5.0, "centre_eV": -1.74, "lower_mark_eV": -5.1, "upper_mark_eV": -0.1}}, "shares_within_0.3_eV_of_the_valence_band_top_percent": {"O 2p": 97, "Zr 4d": 1, "As 4p": 1, "the rest": 2}, "shares_within_0.3_eV_of_the_conduction_band_bottom_percent": {"Zr 4d": 56, "O 2p": 14, "As 4s": 14, "As 4p": 2, "the rest": 14}, "shares_of_the_highest_filled_state_percent": {"O 2p": 98, "the rest": 2}, "shares_of_the_lowest_empty_state_percent": {"O 2p": 10, "As 4s": 8, "Zr 4d": 3, "As 4p": 1, "the rest": 78}}, "structure": {"cell": {"a": 5.373, "c": 9.581}, "sites": [["Rb", "2d", "1/3", "2/3", 0.3516], ["Zr", "1a", 0, 0, 0], ["As", "2d", "1/3", "2/3", 0.8149], ["O", "2d", "1/3", "2/3", 0.6414], ["O", "6g", 0.0683, 0.3448, 0.8733]], "relaxed_in": "r²SCAN", "starting_structure": "a calculated one, made by putting other elements into a structure from the Materials Project or the Crystallography Open Database and relaxing it with the learned potential PET-OMat"}, "ground_state": {"method": "r²SCAN", "program": "our DFT code", "energy_above_hull_meV_per_atom": 0, "magnetic_order": "none"}, "notes_on_the_results": {"notes": ["The highest energy at which Rb 4p holds most of the states is −8.26 eV, and the next band begins 0.25 eV above that."]}, "run_times": {"this_property": ["Our DFT code, r²SCAN single point with density of states (13 atoms, 108 k-points, 864-point k-mesh for the density of states): 26 s on 16 vCPUs (AMD EPYC)."]}}